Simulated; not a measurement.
{"property": "hyperfine couplings of a paramagnetic defect, as ESR and ENDOR would see them", "host": "α-quartz SiO₂", "formula": "SiO2", "defect": "Ga on a site of Si next to N on a site of O", "symbol": "Ga_Si–N_O", "charge": 0, "spin_S": "1", "method": "Every coupling is calculated by DFT, and not measured, in the plane-wave PAW program VASP 6.6.1 (a patched build), with the tensors as in Szász, Hornos, Marsman and Gali (Phys. Rev. B 88, 075202). Each is under its method's name: the screened hybrid HSE06; DD-PBE0, an unscreened hybrid with a share of 1/ε∞ = 0.417 of exact exchange (with ε∞ from r²SCAN in our DFT code); the meta-GGA r²SCAN; or the GGA PBEsol. With less exact exchange a trapped carrier tends to spread further. The cell has 144 sites, on r²SCAN's lattice from our DFT code, with the Γ point alone, a cutoff of 405 eV and the PAW files Ga_d_GW, N, O and Si_GW. The starting structure and the spin came from an earlier search over sites, shapes and spins, in r²SCAN and HSE06 in our DFT code. HSE06 relaxed it at that spin, aiming at forces under 0.05 eV/Å. Each method was then made self-consistent at that one structure and spin, from HSE06's orbitals. The contact term includes VASP's perturbative term for the core's polarisation at N and O, which VASP finds with a GGA's potential in every method. It leaves out the frozen core's polarisation at Ga and Si. The calculation is scalar-relativistic, with no spin–orbit coupling, and so has no g shift and no orbital term. It has no vibrations either. Nuclear spins, moments and abundances are from EasySpin's table, after Stone (IAEA INDC(NDS)-0658 and 0650).", "lab_check": "For nuclei other than transition-metal guests' own, the method passed its check against 73 measured couplings of 45 centres: HSE06's median error in a coupling's size was 7%, with 65 within 30%. DD-PBE0's was 7%, r²SCAN's 10% and PBEsol's 19%. HSE06's median error in 16 measured quadrupole couplings' sizes was 8%, and 58 of 71 centres had the point group of their source's model. Signs weren't checked, and many of the measured values were read from abstracts or from others' tables. Another 8 measured centres have no finished calculation.", "known_error": "In tests in HSE06 on a few centres, the largest coupling of the atom with the most spin changed by up to 7% in a cell twice as large (5 centres, in SiC, AlN, Si₃N₄ and HfO₂), by up to 3% with a higher cutoff and finer grids (9 centres), and by under 1% when relaxed further (10). In the first two of those tests, weaker couplings changed by up to 11% and 6%. All of those were at the Γ point. For five more centres in smaller cells of InGaZnO₄, In₂O₃ and ZnO, three of them at a mean-value point, the higher cutoff and finer grids changed none by over 4%. In narrower gaps the spin reaches further, and the errors are larger: for Se⁺ in Si, in PBEsol, 512 sites on a mesh changed the nearest Si's coupling by about 20%, and a weaker one by over a factor of two. Each PAW file was tested on a few small radicals or free ions, against all-electron X2C in PySCF in the same functional, with the coupling's operator by our own code. Each isotope below has VASP's error in a for the worst test with s-like spin, and for the worst with pure p or d spin, whose a comes from polarisation alone, where there was such a test. Those errors are percentages of the all-electron HSE06 value, and a positive one lies on the side away from zero. With p or d spin, much of r²SCAN's and PBEsol's difference from HSE06 in a is this error in the core's treatment, so b and the atoms' spins compare the functionals more fairly. The field gradients weren't tested in that way. Quadrupole couplings of B, Zn, Ga, Ge and In may be somewhat off. Searching 61 defects again, with three times the random moves, found a lower state at 7 of their 183 stable charges (4%).", "definitions": "Couplings are for H = S·A·I, with the state's whole spin S, and include the sign of the isotope's magnetic moment. The isotropic part a is the contact term. The axial part b is half of the dipolar principal value of largest size, so an axial tensor has a + 2b along its axis and a − b across it. At g = 2, 28.0 MHz splits a line by 1 mT. Vzz is the electric field gradient's principal value of largest size, and η is |Vxx − Vyy|/|Vzz|. In the methods other than HSE06, b and Vzz are from the principal values whose axes lie nearest to HSE06's. An atom's spin is the net spin, in electrons, of all the space that is nearer to it than to any other atom, so a vacancy's is shared among its neighbours. The parts by angular momentum are those within its PAW sphere, which misses much of a diffuse orbital and can take in some of a neighbour's. Places are in Å from the defect's middle. They and the axes are in the Cartesian frame of the primitive cell below. A small v is a vacancy.", "structure_in_HSE06": {"in_words": "One Ga lies 0.37 Å from a 4-fold site of Si, with 3 O at 1.76 to 1.77 Å and 1 N at 2.00 Å. One N lies on a 2-fold site of O, with 1 Si at 1.77 Å and 1 Ga at 2.00 Å. Those two atoms are 2.00 Å apart.", "atoms_as_element_x_y_z_spin": ["Ga 0.65 0.31 -0.70 0.00", "N -0.65 -0.31 0.70 1.82", "O 2.19 0.55 0.12 0.00", "Si -2.25 -0.08 1.42 0.01", "O 0.41 -1.00 -1.87 0.01", "O -0.22 1.80 -1.10 0.04"]}, "spin_on_all_atoms_by_element": {"HSE06": {"Ga": 0.0, "N": 1.82, "O": 0.17, "Si": 0.01}, "DD-PBE0": {"Ga": 0.0, "N": 1.86, "O": 0.13, "Si": 0.01}, "r²SCAN": {"Ga": -0.01, "N": 1.78, "O": 0.22, "Si": 0.01}, "PBEsol": {"Ga": 0.0, "N": 1.69, "O": 0.3, "Si": 0.02}}, "isotopes": {"¹⁴N": {"I": "1", "γ/2π_MHz/T": 3.078, "Q_barn": 0.02044, "natural_abundance_percent": 99.632, "tests_on_radicals": {"with s-like spin": {"all_electron_a_in_HSE06_MHz": 127, "VASP's_error_percent": {"HSE06": 2, "r²SCAN": 13, "PBEsol": 5}}, "with pure p spin": {"all_electron_a_in_HSE06_MHz": 26.2, "VASP's_error_percent": {"HSE06": 6, "r²SCAN": 67, "PBEsol": 22}}, "VASP's_error_in_b_in_HSE06_percent": 3}}, "⁶⁹Ga": {"I": "3/2", "γ/2π_MHz/T": 10.248, "Q_barn": 0.171, "natural_abundance_percent": 60.108, "tests_on_radicals": {"with s-like spin": {"all_electron_a_in_HSE06_MHz": 1783, "VASP's_error_percent": {"HSE06": -1, "r²SCAN": -3, "PBEsol": 0}}, "with pure p spin": {"all_electron_a_in_HSE06_MHz": -310, "VASP's_error_percent": {"HSE06": 22, "r²SCAN": 31, "PBEsol": 5}}, "VASP's_error_in_b_in_HSE06_percent": -2}}, "²⁹Si": {"I": "1/2", "γ/2π_MHz/T": -8.465, "natural_abundance_percent": 4.6832, "tests_on_radicals": {"with s-like spin": {"all_electron_a_in_HSE06_MHz": -416, "VASP's_error_percent": {"HSE06": 1, "r²SCAN": -5, "PBEsol": 2}}, "with pure p spin": {"all_electron_a_in_HSE06_MHz": -145, "VASP's_error_percent": {"HSE06": 3, "r²SCAN": -15, "PBEsol": 8}}, "VASP's_error_in_b_in_HSE06_percent": -1}}, "¹⁷O": {"I": "5/2", "γ/2π_MHz/T": -5.774, "Q_barn": -0.0256, "natural_abundance_percent": 0.038, "tests_on_radicals": {"with s-like spin": {"all_electron_a_in_HSE06_MHz": -275, "VASP's_error_percent": {"HSE06": 3, "r²SCAN": 15, "PBEsol": 6}}, "with pure p spin": {"all_electron_a_in_HSE06_MHz": -58.8, "VASP's_error_percent": {"HSE06": 5, "r²SCAN": 69, "PBEsol": 19}}, "VASP's_error_in_b_in_HSE06_percent": 2}}}, "about_the_shells": "No symmetry was imposed on the runs. The approximate point group has those of the crystal's operations that keep the nearby atoms within 0.07 Å (0.2 Å in a flexible network, if its bonds match), and the main spins and their couplings within 15%, in HSE06 or on a mesh if one was run. Spins and tensors are averaged over it, since the supercell and its k-point often have less symmetry than the defect. Where they split like nuclei by more than that, the group found is too low. A shell is the nuclei of one element that lie about as far from the defect's middle and whose principal values match within about 5% of the largest, by symmetry or by chance. Its values are their mean, and its place, neighbours and axis are those of one of them. Only the defect's own atoms, those with the most spin and the most strongly coupled are given, and none that lies nearly as close to the defect's image in the next cell. The values are for one frozen structure, whose spin can be gathered on fewer atoms than ESR finds. A real centre that hops or tunnels between like distortions shows their average, and one on another of the host's sites may differ.", "approximate_point_group": "C1", "shells": [{"nucleus": "¹⁴N", "count": 1, "role": "the defect's own and the one with the most spin in HSE06", "place_Å": "-0.65 -0.31 0.70", "neighbours": "1 Si at 1.77 Å and 1 Ga at 2.00 Å", "spin_on_each_atom": {"HSE06": 1.819, "DD-PBE0": 1.86, "r²SCAN": 1.783, "PBEsol": 1.687}, "spin_in_its_sphere_in_HSE06": {"s": 0.041, "p": 1.174}, "isotropic_a_MHz": {"HSE06": 24.4, "DD-PBE0": 29.5, "r²SCAN": 50.7, "PBEsol": 18.9}, "core's_part_of_a_in_HSE06_MHz": -43.7, "axial_b_MHz": {"HSE06": -22.1, "DD-PBE0": -22.4, "r²SCAN": -21.8, "PBEsol": -20.1}, "principal_values_in_HSE06_MHz": [47.3, 45.7, -19.8], "axis_of_b_in_HSE06": "0.87 0.03 -0.50", "quadrupole_coupling_eQVzz/h_MHz": {"HSE06": -5.02, "DD-PBE0": -5.15, "r²SCAN": -4.85, "PBEsol": -4.37}, "η_in_HSE06": 0.03}, {"nucleus": "⁶⁹Ga", "count": 1, "role": "the defect's own", "place_Å": "0.65 0.31 -0.70", "from_the_nearest_atom_with_the_most_spin_Å": 2.0, "neighbours": "3 O at 1.76 to 1.77 Å and 1 N at 2.00 Å", "spin_on_each_atom": {"HSE06": -0.001, "DD-PBE0": -0.002, "r²SCAN": -0.006, "PBEsol": -0.001}, "spin_in_its_sphere_in_HSE06": {"s": -0.006, "p": -0.011, "d": 0.008}, "isotropic_a_MHz": {"HSE06": -45.5, "DD-PBE0": -45.2, "r²SCAN": -54.3, "PBEsol": -48.3}, "axial_b_MHz": {"HSE06": 1.11, "DD-PBE0": 1.06, "r²SCAN": 0.89, "PBEsol": 1.13}, "principal_values_in_HSE06_MHz": [-47.2, -46.1, -43.3], "axis_of_b_in_HSE06": "0.91 -0.08 -0.41", "quadrupole_coupling_eQVzz/h_MHz": {"HSE06": 52.4, "DD-PBE0": 54.2, "r²SCAN": 49.1, "PBEsol": 47.3}, "η_in_HSE06": 0.16}, {"nucleus": "²⁹Si", "count": 1, "place_Å": "-2.25 -0.08 1.42", "from_the_nearest_atom_with_the_most_spin_Å": 1.77, "neighbours": "3 O at 1.59 Å and 1 N at 1.77 Å", "spin_on_each_atom": {"HSE06": 0.009, "DD-PBE0": 0.008, "r²SCAN": 0.002, "PBEsol": 0.01}, "spin_in_its_sphere_in_HSE06": {"s": -0.006, "p": -0.011, "d": 0.007}, "isotropic_a_MHz": {"HSE06": 26.6, "DD-PBE0": 28.6, "r²SCAN": 29.9, "PBEsol": 26.0}, "axial_b_MHz": {"HSE06": -0.82, "DD-PBE0": -0.8, "r²SCAN": -0.67, "PBEsol": -0.74}, "principal_values_in_HSE06_MHz": [27.4, 27.3, 24.9], "axis_of_b_in_HSE06": "0.70 0.34 -0.63"}, {"nucleus": "¹⁷O", "count": 1, "place_Å": "-0.22 1.80 -1.10", "from_the_nearest_atom_with_the_most_spin_Å": 2.8, "neighbours": "1 Si at 1.59 Å and 1 Ga at 1.77 Å", "spin_on_each_atom": {"HSE06": 0.043, "DD-PBE0": 0.032, "r²SCAN": 0.058, "PBEsol": 0.081}, "spin_in_its_sphere_in_HSE06": {"s": 0.002, "p": 0.039}, "isotropic_a_MHz": {"HSE06": -6.83, "DD-PBE0": -7.07, "r²SCAN": -8.25, "PBEsol": -5.86}, "core's_part_of_a_in_HSE06_MHz": 3.15, "axial_b_MHz": {"HSE06": -4.0, "DD-PBE0": -3.09, "r²SCAN": -5.15, "PBEsol": -6.55}, "principal_values_in_HSE06_MHz": [-14.8, -3.09, -2.58], "axis_of_b_in_HSE06": "0.37 0.73 -0.58", "quadrupole_coupling_eQVzz/h_MHz": {"HSE06": -4.87, "DD-PBE0": -4.93, "r²SCAN": -4.53, "PBEsol": -4.52}, "η_in_HSE06": 0.28}, {"nucleus": "¹⁷O", "count": 1, "place_Å": "-3.13 0.40 0.18", "from_the_nearest_atom_with_the_most_spin_Å": 2.63, "neighbours": "2 Si at 1.59 to 1.62 Å", "spin_on_each_atom": {"HSE06": 0.032, "DD-PBE0": 0.027, "r²SCAN": 0.038, "PBEsol": 0.046}, "spin_in_its_sphere_in_HSE06": {"s": 0.002, "p": 0.028}, "isotropic_a_MHz": {"HSE06": -8.2, "DD-PBE0": -8.42, "r²SCAN": -9.08, "PBEsol": -7.31}, "core's_part_of_a_in_HSE06_MHz": 2.21, "axial_b_MHz": {"HSE06": -2.62, "DD-PBE0": -2.3, "r²SCAN": -3.06, "PBEsol": -3.32}, "principal_values_in_HSE06_MHz": [-13.4, -6.07, -5.08], "axis_of_b_in_HSE06": "0.92 -0.29 -0.26", "quadrupole_coupling_eQVzz/h_MHz": {"HSE06": -5.14, "DD-PBE0": -5.28, "r²SCAN": -4.82, "PBEsol": -4.71}, "η_in_HSE06": 0.19}, {"nucleus": "¹⁷O", "count": 1, "place_Å": "-2.05 1.04 2.53", "from_the_nearest_atom_with_the_most_spin_Å": 2.67, "neighbours": "2 Si at 1.59 to 1.62 Å", "spin_on_each_atom": {"HSE06": 0.037, "DD-PBE0": 0.03, "r²SCAN": 0.044, "PBEsol": 0.053}, "spin_in_its_sphere_in_HSE06": {"s": 0.001, "p": 0.033}, "isotropic_a_MHz": {"HSE06": -0.83, "DD-PBE0": -1.44, "r²SCAN": -1.51, "PBEsol": 0.31}, "core's_part_of_a_in_HSE06_MHz": 2.84, "axial_b_MHz": {"HSE06": -3.12, "DD-PBE0": -2.7, "r²SCAN": -3.63, "PBEsol": -3.93}, "principal_values_in_HSE06_MHz": [-7.07, 2.94, 1.64], "axis_of_b_in_HSE06": "0.75 -0.31 -0.58", "quadrupole_coupling_eQVzz/h_MHz": {"HSE06": -5.24, "DD-PBE0": -5.38, "r²SCAN": -4.95, "PBEsol": -4.87}, "η_in_HSE06": 0.34}, {"nucleus": "¹⁷O", "count": 1, "place_Å": "0.41 -1.00 -1.87", "from_the_nearest_atom_with_the_most_spin_Å": 2.86, "neighbours": "1 Si at 1.59 Å and 1 Ga at 1.77 Å", "spin_on_each_atom": {"HSE06": 0.013, "DD-PBE0": 0.009, "r²SCAN": 0.018, "PBEsol": 0.028}, "spin_in_its_sphere_in_HSE06": {"s": 0.001, "p": 0.011}, "isotropic_a_MHz": {"HSE06": -2.65, "DD-PBE0": -2.45, "r²SCAN": -3.01, "PBEsol": -2.62}, "core's_part_of_a_in_HSE06_MHz": 0.89, "axial_b_MHz": {"HSE06": -1.46, "DD-PBE0": -1.15, "r²SCAN": -1.89, "PBEsol": -2.54}, "principal_values_in_HSE06_MHz": [-5.56, -1.29, -1.1], "axis_of_b_in_HSE06": "-0.49 0.02 0.87", "quadrupole_coupling_eQVzz/h_MHz": {"HSE06": -4.84, "DD-PBE0": -4.86, "r²SCAN": -4.56, "PBEsol": -4.63}, "η_in_HSE06": 0.47}, {"nucleus": "¹⁷O", "count": 1, "place_Å": "-2.69 -1.49 2.01", "from_the_nearest_atom_with_the_most_spin_Å": 2.7, "neighbours": "2 Si at 1.59 to 1.63 Å", "spin_on_each_atom": {"HSE06": 0.014, "DD-PBE0": 0.011, "r²SCAN": 0.018, "PBEsol": 0.022}, "spin_in_its_sphere_in_HSE06": {"s": 0.001, "p": 0.012}, "isotropic_a_MHz": {"HSE06": -3.03, "DD-PBE0": -2.68, "r²SCAN": -3.59, "PBEsol": -3.27}, "core's_part_of_a_in_HSE06_MHz": 0.95, "axial_b_MHz": {"HSE06": -1.13, "DD-PBE0": -0.97, "r²SCAN": -1.37, "PBEsol": -1.54}, "principal_values_in_HSE06_MHz": [-5.29, -2.16, -1.62], "axis_of_b_in_HSE06": "0.92 -0.04 -0.38", "quadrupole_coupling_eQVzz/h_MHz": {"HSE06": -5.1, "DD-PBE0": -5.21, "r²SCAN": -4.81, "PBEsol": -4.74}, "η_in_HSE06": 0.32}], "zero_field_splitting": {"about": "It's for H = D(Sz² − S(S+1)/3) + E(Sx² − Sy²), and has only the electrons' magnetic dipole interaction, in one spin-polarised determinant. That leaves out spin–orbit coupling, which matters beside heavier atoms, or where two spins share one atom or a diatomic. It isn't corrected for spin contamination, which can change it by tens of per cent. A D or an E under about 150 MHz can be wholly the supercell's, and where E is near D/3, D's sign means little. Unless symmetry makes it zero, a small E beside a large D is rough, and is given only as a bound. It missed its check against 8 measured centres in diamond, SiC and h-BN: HSE06's median error in D's size was 42%, with 6 too large, and PBEsol's was 23%.", "D_MHz": {"HSE06": 50732, "DD-PBE0": 53087, "r²SCAN": 50988, "PBEsol": 42241}, "size_of_E_MHz": {"HSE06": "under 430", "DD-PBE0": "under 460", "r²SCAN": "under 480", "PBEsol": "under 380"}, "axis_in_HSE06": "0.87 0.03 -0.50"}, "agreement_between_methods": {"about": "Each is against HSE06. The overlap is 1 − Σ|s − s′|/Σ(|s| + |s′|) over all atoms, and is 1 where their spins are the same. The counts and the mean are over the shells above that have a principal value of 5 MHz or more in HSE06, and the mean is of the changes' sizes, in the principal value whose axis lies nearest to that of HSE06's largest.", "DD-PBE0": {"overlap_of_the_atoms'_spins": 0.98, "shells_with_the_same_sign_of_a": "8 of 8", "same_strongest_shell": true, "mean_change_in_the_largest_principal_value_percent": 8}, "r²SCAN": {"overlap_of_the_atoms'_spins": 0.98, "shells_with_the_same_sign_of_a": "8 of 8", "same_strongest_shell": true, "mean_change_in_the_largest_principal_value_percent": 24}, "PBEsol": {"overlap_of_the_atoms'_spins": 0.93, "shells_with_the_same_sign_of_a": "7 of 8", "same_strongest_shell": false, "mean_change_in_the_largest_principal_value_percent": 15}}, "host_crystal": {"space_group": "P3_221", "primitive_cell_Å": ["4.9192 0.0000 0.0000", "-2.4596 4.2602 0.0000", "0.0000 0.0000 5.4160"], "supercell_matrix": [[-2, 1, 0], [-2, -3, 0], [2, 1, 2]], "nearest_image_Å": 13}, "run_times": ["a rough start in PBEsol or PBEsol+U, an HSE06 relaxation, and the couplings in HSE06 and then in the three other methods, in VASP (144 atoms): 7,411 s on 16 vCPUs (AMD EPYC)."]}